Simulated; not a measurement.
{"formula": "CsKTcI6", "space_group": "P312", "property": "band gap", "method": {"name": "HSE06, without phonons or spin–orbit coupling", "program": "dft", "known_error": "In our one test on a magnet of a 4d or 5d metal HSE06's gap was about 2 eV wider than the measured one, and in 44 magnetic insulators of 3d metals it missed by 0.7 eV on average."}, "notes": ["Whether the gap is direct is judged in the zone of the magnetic cell, which is twice as large as the crystal's primitive cell and folds its bands.", "Spin–orbit coupling, which is left out, may change this gap.", "The remaining notes are on the crystal's structure and ground state.", "r²SCAN+rVV10 can choose the wrong magnetic order, or give one to a crystal that really has none."], "caution": "The crystal's structure or ground state is in some doubt; see the notes after the results.", "structure": {"cell": {"a": 8.387, "c": 7.221}, "sites": [["Cs", "1a", 0, 0, 0], ["K", "1d", "1/3", "2/3", 0.5], ["Tc", "1f", "2/3", "1/3", 0.5], ["I", "6l", 0.4065, 0.0633, 0.7226]], "relaxed_in": "r²SCAN+rVV10", "starting_structure": "a calculated one from the Alexandria database"}, "values": {"band_gap_eV": 2.22, "gap_type": "indirect, but nearly direct", "least_direct_gap_eV": 2.23, "band_gap_with_spin_orbit_eV": null}, "ground_state": {"method": "r²SCAN+rVV10", "program": "dft", "energy_above_hull_meV_per_atom": 126, "band_gap_eV": 1.49, "band_gap_with_spin_orbit_eV": 1.32, "magnetic_order": "antiferromagnetic"}, "notes_on_the_results": {"notes": ["HSE06 with spin–orbit coupling isn't set up here for magnets. The change that the coupling makes in r²SCAN+rVV10 would leave a gap of 2.04 eV, but what it does to this partly filled shell there needn't hold in HSE06.", "The remaining notes are on the crystal's structure and ground state.", "The ground state's band edges weren't searched for again with spin–orbit coupling, so its gap with that may be too wide."]}, "run_times": {"this_property": ["HSE06 single point with band energies (18 atoms, 12 k-points, bands at 5 k-points, spin-polarised): 3.9 min on 32 vCPUs (Intel Xeon)."]}}